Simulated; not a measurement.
{"formula": "Sc2SiSe", "space_group": "Cmcm", "property": "plasma frequency and Fermi velocity", "method": {"name": "r²SCAN", "program": "The DFT code and BoltzTraP2 26.3.1", "known_error": "In our tests on 28 metals, its plasma frequencies missed the measured ones by 13% in the median and were mostly too high, most of all in the magnets Fe and FeSn, at 1.7 and 2.6 times the measured."}, "notes": ["BoltzTraP2 interpolated the bands from 572 irreducible k-points. The sums over the Fermi surface are at 300 K, without spin–orbit coupling. The plasma frequency is Drude's, unscreened. All electrons are taken to have one mean free path λ, which isn't calculated. Correlations that make electrons heavier are left out."], "values": {"plasma_frequency_eV": 2.99, "rms_fermi_velocity_1e5_m_per_s": 3.85, "resistivity_times_mean_free_path_1e-16_ohm_m2": 21.7, "lowest_plasma_frequency_eV": 2.02, "highest_plasma_frequency_eV": 3.78, "resistivity_times_mean_free_path_along_best_axis_1e-16_ohm_m2": 13.8, "resistivity_times_mean_free_path_along_worst_axis_1e-16_ohm_m2": 45.0}, "structure": {"cell": {"a": 3.881, "b": 21.044, "c": 3.757}, "sites": [["Sc", "4c", 0, 0.0634, 0.25], ["Sc", "4c", 0, 0.3306, 0.25], ["Si", "4c", 0, 0.46, 0.25], ["Se", "4c", 0, 0.1918, 0.25]], "relaxed_in": "r²SCAN", "starting_structure": "a calculated one from the Alexandria database"}, "ground_state": {"method": "r²SCAN", "program": "dft", "energy_above_hull_meV_per_atom": 4, "magnetic_order": "none"}, "notes_on_the_results": {"notes": ["The plasma frequency is 3.78 eV along c, 2.92 along a and 2.02 along b, with a root mean square of 2.99.", "The resistivity times λ is 13.8 × 10⁻¹⁶ Ω m² along c, 23.2 along a and 45.0 along b, with a harmonic mean of 21.7."]}, "run_times": {"this_property": ["r²SCAN single point with band energies (8 atoms, 280 k-points, bands at 102 k-points): 15 s on 4 vCPUs (AMD EPYC).", "r²SCAN single point with band energies, 4 runs (8 atoms, 280 k-points): from 9 s (bands at 265 k-points) to 13 s (bands at 320 k-points) on 16 vCPUs (AMD EPYC), summing to 41 s.", "BoltzTraP2, band interpolation and Boltzmann transport, 3 runs (8 atoms, 4 bands): from 3 s (102 irreducible k-points) to 3 s (572 irreducible k-points) on 4 vCPUs (Intel Xeon), summing to 9 s.", "Together these used 13 vCPU-minutes."]}}